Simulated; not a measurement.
{"material": "amorphous SiO₂/largely crystalline HfO₂ with an oxide layer of 50% Dy and 50% Pr", "family": "dipole layers between amorphous silica and largely crystalline hafnia", "design": {"dopant": "Pr", "codopant": "Dy", "share": 50}, "added_cations_1e14_per_cm2": {"Dy": 3.63, "Pr": 3.63}, "method": "Learned potentials made this structure. NEP89 quenched the two films, and PET-MAD relaxed them, and then, with every mass set to 25 u, melted the middle of the stack at 5000 K, held it at 3200 K for 4.5 ps, cooled it to 1400 K in 9 ps and then to 100 K, and relaxed it. r²SCAN in our DFT code at 500 eV (PAW, Γ point, dipole correction) then relaxed it for up to 12 steps, towards 0.12 eV/Å. Atoms tagged 0 stayed where the potentials put them, and those tagged 2 moved as one body. The undoped stacks' and crystalline oxides' values were calculated beforehand in our DFT code, with the same PAW files. A threshold shift is the vacuum step of a blank, which is the same stack with a layer of HfO₂, less this stack's. The learned potential is poor for open 4f shells, so it melted Y in place of Dy, and only the DFT relaxation tells the two apart. There Dy is trivalent, with its 4f electrons held in the core, so their levels are left out of the gap. The learned potential is poor for open 4f shells, so it melted La in place of Pr, and only the DFT relaxation tells the two apart. There Pr is trivalent, with its 4f electrons held in the core, so their levels are left out of the gap.", "check_against_measurements": "This method missed its check: for six elements, differences between mean shifts were 0.32 V off, where 0.25 was allowed and predicting no change gives 0.44. That supports a large change's direction, and not its size. The other quantities are unchecked. Measured with Dy alone, in other stacks: about −0.25 V from a 1 nm cap, of which an unknown share reached the interface (Van Elshocht et al., Journal of Vacuum Science and Technology B 27, 209, 2009). No measured shift was compared for Pr.", "limits": "There is no silicon channel, gate metal or fixed charge, and the layer was put at the interface by hand. The potentials have no explicit long-range electrostatics. PET-MAD's energies favour large dipoles more than r²SCAN's do, so it probably exaggerates differences between layers. The slab's free faces can set its gap. The melt's height is fixed by an assumed volume for each oxide, which the added thickness mostly repeats.", "note": "This is one small glass. Its step scatters from glass to glass by 0.6 to 1.2 V, depending on the layer, so only the mean of many is a prediction. A state's shares are as our DFT code divides it among the atoms, and another division would give other shares.", "caution": "Some of these results are doubtful; see the notes after them.", "zero_of_the_shifts": "The blank only adds HfO₂ to HfO₂, which should shift nothing, yet its vacuum step lies 0.26 ± 0.05 V from that of the stack with no layer, for an unknown cause. So the zero of these shifts is unsure by about that much, and those from the blank were mostly more negative than the measured ones.", "threshold_shift_of_all_cells_V": {"mean": -0.549, "standard_error": 0.068, "cells": 128, "mean_from_the_stack_with_no_layer": -0.284}, "r2SCAN": {"vacuum_step_hafnia_less_silica_eV": -2.211, "slab_gap_eV": 3.609, "highest_filled_state_shares": {"Si": 0.01, "O": 0.94, "Hf": 0.04, "Dy": 0.01, "Pr": 0.0}, "lowest_empty_state_shares": {"Si": 0.0, "O": 0.41, "Hf": 0.59, "Dy": 0.0, "Pr": 0.0}, "threshold_shift_V": 0.585, "largest_force_left_eV_per_angstrom": 0.056, "dopants": {"Dy": {"effective_coordination_number": 6.15, "oxygen_bond_angstrom": 2.336, "share_of_its_oxygens_on_Si": 0.5, "share_of_its_oxygens_on_Hf": 0.64}, "Pr": {"effective_coordination_number": 5.89, "oxygen_bond_angstrom": 2.475, "share_of_its_oxygens_on_Si": 0.8, "share_of_its_oxygens_on_Hf": 0.2}}, "Si_O_Si_bridges": 39, "oxygens_on_one_Si": 18, "O_O_bonds": 0}, "structure_from_the_learned_potentials": {"cell_angstrom": [10.5, 10.5, 29.0], "elements": "Si Si O O Si O O Si O Si Si Si O O O O Si Si O O O O Si O O O O O Si O Si O O O O O Si O Si O Si O O O O O O O O O Si O Si Si Si Si O Si O O O O O Si Si O O O O O O Si O O O O O O Hf O O O O O Hf O O Hf O Hf O O Hf O O O Hf Hf O Hf Hf O O Hf O O O O Hf Hf O Hf Hf Hf O O O O Hf O O O O O O O Hf O Hf Hf O O Hf O O O O Hf Hf Hf O Hf O O O Dy O Pr O Pr O O O O O Pr O O Pr O Dy O Dy Dy", "tags": "10011110111001011101001010100101101010011100011111101000111000010011101011221221211222222111112112122221121222212121111222111111212221212121112211111111111111111111", "positions_angstrom": [[9.879, 8.052, 13.16], [10.06, 7.42, 6.127], [2.42, 7.739, 7.266], [3.704, 7.891, 9.487], [4.635, 7.51, 15.425], [4.821, 4.244, 12.39], [4.12, 4.224, 9.844], [6.4, 3.985, 6.674], [7.177, 0.817, 10.943], [3.394, 0.67, 11.429], [9.754, 0.538, 14.219], [7.18, 6.887, 5.821], [9.618, 8.591, 7.179], [4.478, 1.932, 11.199], [2.889, 2.609, 8.19], [0.732, 9.198, 9.501], [5.043, 3.497, 10.964], [7.881, 3.681, 9.357], [6.654, 5.325, 5.731], [0.931, 4.784, 11.612], [2.307, 5.9, 5.47], [6.117, 7.909, 5.09], [8.221, 4.289, 16.094], [0.992, 3.598, 6.664], [8.847, 5.167, 14.879], [8.722, 7.001, 5.261], [0.419, 6.44, 9.705], [6.251, 1.048, 8.238], [8.091, 9.01, 7.544], [8.349, 7.755, 13.573], [3.432, 8.661, 8.116], [3.027, 0.756, 12.99], [4.056, 9.687, 11.244], [0.709, 1.144, 8.111], [9.004, 4.597, 10.124], [4.889, 4.062, 7.243], [0.174, 4.842, 10.198], [2.571, 5.163, 7.944], [4.986, 8.916, 5.715], [1.985, 7.919, 11.429], [1.529, 0.062, 9.057], [9.941, 8.014, 11.542], [0.806, 8.001, 5.223], [0.138, 6.085, 6.888], [6.625, 2.439, 6.093], [1.892, 1.209, 20.348], [10.348, 9.581, 13.66], [0.437, 7.146, 13.987], [8.559, 5.161, 17.481], [0.66, 3.629, 9.198], [3.615, 8.118, 11.082], [2.778, 10.134, 8.109], [0.639, 7.864, 10.464], [1.266, 2.675, 7.999], [3.678, 4.028, 8.31], [6.469, 0.862, 6.613], [4.289, 7.014, 11.981], [7.395, 1.259, 12.519], [8.393, 2.134, 9.142], [7.447, 4.266, 7.873], [7.717, 10.283, 6.557], [4.834, 8.659, 7.322], [3.55, 8.438, 5.029], [7.463, 0.787, 9.357], [1.484, 5.181, 6.718], [7.299, 7.582, 7.307], [6.559, 3.661, 10.345], [8.018, 9.769, 9.002], [6.478, 0.218, 13.363], [5.354, 0.035, 5.688], [2.123, 0.779, 10.4], [2.321, 7.546, 5.651], [4.703, 1.103, 19.726], [3.138, 3.714, 14.695], [3.56, 4.351, 23.92], [6.005, 7.845, 23.968], [2.907, 9.84, 18.295], [6.325, 6.093, 22.156], [7.442, 0.846, 22.436], [6.129, 0.966, 16.169], [3.604, 6.09, 21.96], [8.67, 0.15, 15.386], [0.958, 4.885, 16.614], [8.859, 9.593, 21.959], [7.442, 4.344, 22.442], [8.813, 7.846, 23.916], [3.559, 0.846, 23.911], [2.193, 7.842, 22.437], [6.0, 0.841, 23.961], [1.284, 5.038, 18.542], [1.385, 2.856, 18.398], [7.521, 4.184, 20.379], [7.958, 1.239, 17.037], [0.15, 6.714, 18.612], [8.806, 0.848, 23.912], [10.114, 4.334, 19.712], [1.349, 8.479, 18.531], [10.107, 6.093, 23.545], [7.864, 9.892, 17.964], [2.194, 4.345, 22.442], [4.858, 9.591, 23.539], [6.324, 2.596, 22.153], [1.079, 9.594, 22.158], [8.515, 5.669, 19.439], [4.735, 9.159, 15.592], [6.004, 4.34, 23.971], [6.606, 4.298, 15.683], [8.852, 2.599, 21.959], [4.856, 6.092, 23.547], [2.19, 0.845, 22.44], [3.603, 2.601, 21.961], [8.717, 9.852, 19.705], [7.445, 7.843, 22.441], [3.219, 2.572, 19.567], [1.074, 6.093, 22.15], [7.376, 0.805, 20.41], [2.637, 7.872, 20.16], [8.058, 7.787, 19.729], [0.121, 2.394, 19.939], [8.811, 4.351, 23.917], [3.606, 9.591, 21.955], [1.073, 2.594, 22.15], [0.108, 9.547, 19.48], [5.107, 6.854, 16.848], [3.254, 5.686, 18.384], [2.278, 4.268, 20.358], [4.448, 0.475, 17.12], [3.117, 0.857, 15.722], [10.106, 9.593, 23.546], [4.355, 6.064, 19.997], [0.755, 7.841, 23.967], [0.749, 0.845, 23.969], [4.855, 2.594, 23.546], [5.249, 7.83, 20.125], [0.754, 4.341, 23.968], [4.858, 3.945, 19.772], [3.562, 7.844, 23.91], [4.138, 9.468, 19.869], [10.104, 2.594, 23.544], [6.626, 7.88, 18.03], [6.8, 2.701, 18.03], [6.375, 2.513, 19.886], [6.329, 9.592, 22.148], [8.852, 6.096, 21.959], [8.889, 2.828, 16.222], [10.04, 6.713, 16.09], [3.177, 7.18, 14.845], [2.138, 9.472, 14.702], [8.982, 1.14, 12.93], [4.741, 2.138, 13.985], [6.341, 5.918, 18.844], [5.396, 9.483, 18.242], [0.951, 8.465, 16.588], [9.358, 1.369, 18.89], [0.543, 1.253, 14.834], [2.638, 5.577, 13.028], [7.86, 7.74, 16.515], [6.893, 2.74, 12.947], [7.0, 5.427, 13.39], [5.838, 7.121, 14.384], [5.206, 4.532, 17.362], [3.887, 2.534, 17.594], [1.733, 2.746, 15.99], [7.013, 9.117, 14.759]]}, "structure_after_r2SCAN": {"cell_angstrom": [10.5, 10.5, 29.0], "elements": "Si Si O O Si O O Si O Si Si Si O O O O Si Si O O O O Si O O O O O Si O Si O O O O O Si O Si O Si O O O O O O O O O Si O Si Si Si Si O Si O O O O O Si Si O O O O O O Si O O O O O O Hf O O O O O Hf O O Hf O Hf O O Hf O O O Hf Hf O Hf Hf O O Hf O O O O Hf Hf O Hf Hf Hf O O O O Hf O O O O O O O Hf O Hf Hf O O Hf O O O O Hf Hf Hf O Hf O O O Dy O Pr O Pr O O O O O Pr O O Pr O Dy O Dy Dy", "tags": "10011110111001011101001010100101101010011100011111101000111000010011101011221221211222222111112112122221121222212121111222111111212221212121112211111111111111111111", "positions_angstrom": [[9.524, 7.98, 12.96], [10.06, 7.42, 6.127], [2.42, 7.739, 7.266], [3.676, 7.92, 9.497], [4.216, 7.426, 15.194], [4.583, 4.134, 12.363], [4.081, 4.204, 9.849], [6.4, 3.985, 6.674], [7.025, 0.74, 10.868], [3.297, 0.648, 11.425], [9.441, 0.422, 14.106], [7.18, 6.887, 5.821], [9.618, 8.591, 7.179], [4.425, 1.832, 11.077], [2.889, 2.609, 8.19], [0.713, 9.151, 9.444], [4.967, 3.394, 10.947], [7.825, 3.668, 9.361], [6.654, 5.325, 5.731], [0.807, 4.714, 11.599], [2.307, 5.9, 5.47], [6.117, 7.909, 5.09], [7.707, 4.133, 15.797], [0.992, 3.598, 6.664], [8.368, 5.048, 14.627], [8.722, 7.001, 5.261], [0.391, 6.381, 9.658], [6.251, 1.048, 8.238], [8.091, 9.01, 7.544], [7.957, 7.752, 13.288], [3.432, 8.661, 8.116], [2.873, 0.89, 12.947], [3.895, 9.616, 11.394], [0.709, 1.144, 8.111], [8.94, 4.591, 10.113], [4.889, 4.062, 7.243], [0.101, 4.807, 10.169], [2.571, 5.163, 7.944], [4.986, 8.916, 5.715], [1.862, 7.842, 11.413], [1.497, 0.03, 9.026], [9.756, 7.981, 11.356], [0.806, 8.001, 5.223], [0.138, 6.085, 6.888], [6.625, 2.439, 6.093], [1.312, 0.96, 20.062], [10.028, 9.498, 13.47], [-0.021, 7.008, 13.808], [8.034, 4.971, 17.195], [0.617, 3.609, 9.183], [3.498, 8.062, 11.086], [2.778, 10.134, 8.109], [0.544, 7.821, 10.393], [1.266, 2.675, 7.999], [3.678, 4.028, 8.31], [6.469, 0.862, 6.613], [4.176, 6.871, 11.872], [7.173, 1.222, 12.414], [8.362, 2.126, 9.184], [7.447, 4.266, 7.873], [7.717, 10.283, 6.557], [4.834, 8.659, 7.322], [3.55, 8.438, 5.029], [7.447, 0.766, 9.332], [1.484, 5.181, 6.718], [7.299, 7.582, 7.307], [6.487, 3.676, 10.339], [8.026, 9.759, 8.997], [6.22, 0.21, 13.247], [5.354, 0.035, 5.688], [2.045, 0.728, 10.389], [2.321, 7.546, 5.651], [4.139, 0.842, 19.417], [3.168, 3.782, 15.004], [2.944, 4.082, 23.627], [5.389, 7.576, 23.675], [2.425, 9.618, 17.998], [5.708, 5.824, 21.863], [6.825, 0.576, 22.143], [5.698, 0.772, 15.93], [2.988, 5.821, 21.667], [8.329, -0.021, 15.218], [0.492, 4.691, 16.34], [8.242, 9.324, 21.666], [6.826, 4.075, 22.149], [8.196, 7.576, 23.624], [2.942, 0.577, 23.618], [1.577, 7.573, 22.145], [5.384, 0.572, 23.668], [0.736, 4.858, 18.264], [0.848, 2.635, 18.097], [6.946, 3.923, 20.099], [7.528, 1.084, 16.819], [-0.314, 6.566, 18.244], [8.19, 0.578, 23.619], [9.536, 4.136, 19.384], [0.801, 8.357, 18.232], [9.49, 5.824, 23.252], [7.328, 9.685, 17.668], [1.577, 4.075, 22.149], [4.242, 9.322, 23.246], [5.707, 2.326, 21.861], [0.462, 9.325, 21.865], [7.892, 5.406, 19.147], [4.349, 9.046, 15.414], [5.388, 4.071, 23.678], [6.111, 4.116, 15.353], [8.236, 2.329, 21.667], [4.239, 5.823, 23.254], [1.574, 0.576, 22.147], [2.987, 2.332, 21.668], [8.13, 9.609, 19.413], [6.829, 7.574, 22.148], [2.658, 2.332, 19.338], [0.458, 5.824, 21.858], [6.79, 0.551, 20.121], [2.012, 7.707, 19.876], [7.5, 7.541, 19.447], [-0.412, 2.212, 19.645], [8.194, 4.082, 23.624], [2.99, 9.322, 21.662], [0.457, 2.325, 21.857], [-0.478, 9.403, 19.167], [4.552, 6.685, 16.602], [2.741, 5.396, 18.171], [1.599, 3.962, 20.09], [4.038, 0.284, 16.98], [2.756, 0.711, 15.574], [9.489, 9.323, 23.254], [3.925, 5.731, 19.728], [0.139, 7.572, 23.674], [0.133, 0.576, 23.676], [4.239, 2.324, 23.253], [4.688, 7.55, 19.933], [0.137, 4.072, 23.675], [4.287, 3.663, 19.67], [2.946, 7.575, 23.617], [3.58, 9.168, 19.619], [9.488, 2.325, 23.251], [6.108, 7.635, 17.75], [6.252, 2.478, 17.743], [5.815, 2.273, 19.577], [5.713, 9.323, 21.855], [8.236, 5.826, 21.666], [8.352, 2.664, 15.91], [9.584, 6.556, 15.84], [2.765, 7.154, 14.568], [1.744, 9.402, 14.533], [8.742, 1.154, 12.854], [4.661, 2.064, 13.989], [5.783, 5.661, 18.568], [4.908, 9.222, 18.06], [0.467, 8.378, 16.29], [8.781, 1.211, 18.624], [0.238, 1.09, 14.753], [2.525, 5.485, 12.891], [7.385, 7.537, 16.273], [6.63, 2.701, 12.765], [6.629, 5.43, 13.119], [5.451, 7.046, 14.214], [4.457, 4.338, 16.807], [3.367, 2.346, 17.41], [1.474, 2.582, 15.855], [6.626, 9.023, 14.592]]}, "notes_on_the_results": {"known_limit": "Where our DFT code holds a lanthanide's 4f shell in the core, it uses pslibrary's PAW files with an added f projector. That projector was set by agreement with VASP, so a repeat in VASP isn't wholly independent. "}, "run_times": ["melt and quench of 2 cells with the learned potential PET-MAD, 64 runs (164 atoms): 3,172 to 6,674 s each on 4 vCPUs (AMD EPYC, Intel Xeon).", "r²SCAN relaxation in our DFT code, 128 runs (164 atoms): 151 to 1,107 s each on 16 vCPUs (AMD EPYC, Intel Xeon).", "HSE06 single point in our DFT code, 4 runs (164 atoms): 592 to 872 s each on 16 vCPUs (AMD EPYC, Intel Xeon)."]}